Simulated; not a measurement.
{"molecule": "SeCl(OMe)", "what": "The cross section and rate for the ionisation of chloro(methoxo)selenium by electrons, with its polarisability, in the gas", "formula": "CH3ClOSe", "ligands": {"OMe": "methoxo"}, "about": "Each species is calculated as one molecule in vacuum, in its lowest form found. Molecules are chosen to fill series, and some have never been made.", "series": ["The ions of MCl(OMe), in the gas", "The ions of Se(OMe)X, in the gas", "The ions of SeClX, in the gas", "The ions of SeCl₂₋ₙ(OMe)ₙ, in the gas"], "method": {"structure": "The lowest form found of the neutral, a singlet, from starts that the learned potential OrbMol-v2 proposed. It was relaxed in ωB97X-D3(BJ), in PySCF.", "cross_section": "The binary-encounter-Bethe (BEB) model of Kim and Rudd (Phys. Rev. A 50, 3954), a formula with no fitted constant, on the binding and kinetic energies of Hartree–Fock orbitals from PySCF 2.15.1. Those are in def2-TZVP. The level with the largest share (94%) of the orbital that ωB97X-D3(BJ)'s ion lacks is moved to ωB97M-V's vertical ionisation energy, as is any that lies above that, and the others keep Hartree–Fock's energies, which are often too deep. The rates depend strongly on those levels, so they're rougher than the peak. It's the total over all the ions that a collision gives, but leaves out excitation followed by autoionisation. Orbitals of like energies are listed together. Atoms beyond Ne have that basis uncontracted, and SBKJC core potentials, after Huo and Kim (Chem. Phys. Lett. 319, 576). Ionisation from those cores is left out.", "on_G₀W₀'s_levels": "The same sum, on ωB97X-D3(BJ)'s orbitals in that basis, with their binding energies from PySCF's G₀W₀ (density-fitted, by analytic continuation), and with no level moved. Each estimates a band of the photoelectron spectrum, without spin–orbit coupling, though beyond about 20 eV a real band often breaks up into satellites. Levels that DFT puts deeper than 40 eV only keep DFT's energies, and are marked so. A level's make-up is Löwdin's, in the free atoms' orbitals.", "dipole_and_polarisability": "ωB97M-V without its VV10 term, in PySCF, with all electrons in x2c-TZVPPall and diffuse functions. The polarisability is the electronic part alone, from the dipole in small static fields."}, "checks_against_measurements": ["On 13 measured peak cross sections of main-group molecules (etchants, CO2 and halides of Si, Ga, Ge and Sn), BEB on Hartree–Fock's levels is off by a mean of 1.54 Å² (20.6%), and it misses the limits that were set beforehand (20% in values, 50% in their differences, and 85% of those with the right sign). Its mean signed error is -9.8%, and its largest is 3.71 Å². Its differences between related molecules are 38% off, and 10 of the 11 that are clearly not zero have the right sign. On those 13, BEB on G₀W₀'s levels is off by 22.7%, and misses the limits too. On 7 more (alcohols, oxides of nitrogen and C2H2), which are too few to judge, the two are off by 12.5% and 20.6%, or 16.1% and 19.5% with a rough value for SiMe4.", "The rates, and the cross sections away from the peak, aren't checked.", "On 240 measured photoelectron bands up to 20 eV, of 50 small closed-shell molecules with no metal (matched in order), G₀W₀ is off by a mean of 0.24 eV (1.6%) and at most 1.0 eV, which passes the limit of 3% that was set beforehand. On 58 measured first bands of closed shells, many with heavy atoms, G₀W₀ is off by a mean of 0.15 eV (1.3%) and at most 0.5 eV, which passes the limit of 3% that was set beforehand. Radicals' aren't checked.", "On 16 measured polarisabilities (of hydrides, halides, three metallocenes and OsO4), ωB97M-V is off by a mean of 0.31 Å³ (3.6%), which passes the limit of 6% that was set beforehand, as do its trends. It had no case like this one, so this counts as unchecked."], "vertical_ionisation_energy_eV": {"ωB97M-V": 9.03, "PBE0-D3(BJ)": 8.91, "r²SCAN-D4": 8.79, "B2GP-PLYP-D3(BJ)": 8.95, "CCSD(T)": 9.04}, "Hartree–Fock_orbitals_[binding_eV,kinetic_eV,electrons]": [[9.5, 22.9, 2, "moved to the ionisation energy"], [12.5, 34.7, 2], [12.7, 39.1, 2], [13.5, 23.7, 2], [14.0, 36.0, 2], [14.6, 29.4, 2], [17.3, 45.2, 2], [17.6, 32.1, 2], [17.9, 36.4, 2], [23.5, 29.9, 2], [26.2, 34.3, 2], [30.3, 14.9, 2], [37.7, 66.1, 2], [307.2, 436.0, 2], [560.6, 794.5, 2]], "BEB_cross_section_Å²": {"10 eV": 0.2, "12 eV": 0.614, "15 eV": 1.67, "20 eV": 4.02, "30 eV": 7.45, "50 eV": 10.3, "70 eV": 11.0, "100 eV": 10.7, "200 eV": 8.42, "500 eV": 4.92, "1000 eV": 2.97}, "its_peak": {"eV": 74, "Å²": 11.0}, "BEB_rate_coefficient_for_Maxwellian_electrons_m³_per_s": {"kT = 2 eV": {"value": 3.4e-16, "with_the_methods'_highest_and_lowest_ionisation_energies": [3.3e-16, 3.8e-16]}, "kT = 3 eV": {"value": 2.4e-15, "with_the_methods'_highest_and_lowest_ionisation_energies": [2.4e-15, 2.6e-15]}, "kT = 5 eV": {"value": 1.5e-14, "with_the_methods'_highest_and_lowest_ionisation_energies": [1.5e-14, 1.6e-14]}, "kT = 10 eV": {"value": 7.6e-14, "with_the_methods'_highest_and_lowest_ionisation_energies": [7.6e-14, 7.8e-14]}}, "on_G₀W₀'s_levels": {"G₀W₀_levels_[binding_eV,kinetic_eV,electrons,make-up]": [[9.1, 24.5, 2, "73% Se 4p"], [11.4, 51.2, 2, "59% O 2p"], [11.8, 31.5, 2, "71% Cl 3p"], [12.5, 26.6, 2, "74% Cl 3p"], [13.0, 35.0, 2, "25% Cl 3p, 22% O 2p"], [13.8, 25.8, 2, "35% Cl 3p, 27% Se 4p"], [15.9, 41.9, 2, "41% O 2p, 31% C 2p"], [16.3, 33.2, 2, "40% C 2p, 29% O 2p"], [16.5, 35.0, 2, "28% O 2p, 26% C 2p"], [21.1, 34.0, 2, "30% Se 4s"], [23.3, 32.0, 2, "25% C 2s, 21% Se 4s"], [26.0, 16.0, 2, "69% Cl 3s"], [32.0, 64.8, 2, "63% O 2s"], [281.1, 435.6, 2, "99% C 1s", "DFT's"], [524.2, 793.9, 2, "100% O 1s", "DFT's"]], "BEB_cross_section_Å²": {"10 eV": 0.183, "12 eV": 0.638, "15 eV": 2.06, "20 eV": 4.76, "30 eV": 8.59, "50 eV": 11.7, "70 eV": 12.2, "100 eV": 11.8, "200 eV": 9.26, "500 eV": 5.38, "1000 eV": 3.24}, "its_peak": {"eV": 72, "Å²": 12.2}, "BEB_rate_coefficient_for_Maxwellian_electrons_m³_per_s": {"kT = 2 eV": 3.8e-16, "kT = 3 eV": 2.8e-15, "kT = 5 eV": 1.8e-14, "kT = 10 eV": 8.8e-14}, "agreement": "Its first level, at 9.07 eV, is within 1% of ωB97M-V's vertical ionisation energy. Its peak is 12% above that on Hartree–Fock's levels, and its rate at kT = 3 eV is 16% above theirs."}, "in_ωB97M-V": {"dipole_moment_D": 1.82, "mean_polarisability_Å³": 9.06}, "atoms_in_ωB97X-D3(BJ)_Å": "Se 0.000 0.000 0.000; Cl -0.286 -1.033 1.877; C -0.837 2.349 1.039; O -1.199 1.280 0.160; H -0.779 1.990 2.069; H 0.121 2.788 0.748; H -1.630 3.094 0.955", "run_times": ["ωB97X-D3(BJ) relaxations of a neutral species, with its vibrations, and its single points in four functionals and with spin–orbit coupling, and its ions at that structure, its Hartree–Fock orbitals and its dipole in small fields, in PySCF (7 atoms): 364 s on 4 vCPUs (Intel Xeon).", "ωB97X-D3(BJ) single points of a neutral and its cation, with the neutral's Hartree–Fock orbitals and G0W0 levels, in PySCF (7 atoms): 55 s on 4 vCPUs (Intel Xeon)."]}